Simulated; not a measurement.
{"formula": "SrC6", "space_group": "P6_3/mmc", "property": "electric field gradients and quadrupole couplings", "method": {"name": "r²SCAN", "program": "dft", "known_error": "In our tests on 74 crystals, 83 quadrupole couplings of various elements lay typically 10% from the measured ones, and within 25% four times in five, though small ones can be far off."}, "notes": ["The gradients are for atoms at rest. Vzz is the tensor's principal value of largest size. A coupling is the size of eQVzz/h, for the isotope's tabulated quadrupole moment Q (Stone, IAEA, INDC(NDS)-0833, 2021)."], "caution": "Some of these results are doubtful; see the notes after them.", "structure": {"cell": {"a": 4.319, "c": 9.847}, "sites": [["Sr", "2c", "1/3", "2/3", 0.25], ["C", "12i", 0.3334, 0, 0]], "relaxed_in": "r²SCAN", "starting_structure": "a calculated one from the Materials Project"}, "values": {"sites": {"Sr": {"Vzz_1e21_V_per_m2": -9.64, "asymmetry": 0.0, "Vzz_axis": "along c", "isotope": "87Sr", "quadrupole_coupling_size_MHz": 71.1, "highest_NQR_line_MHz": 11.9}, "C": {"Vzz_1e21_V_per_m2": 0.72, "asymmetry": 0.03}}}, "ground_state": {"method": "r²SCAN", "program": "dft", "energy_above_hull_meV_per_atom": 0, "magnetic_order": "none"}, "notes_on_the_results": {"notes": ["At C, a coarser mesh of k-points may change the gradient by up to a quarter, or by 0.04 × 10²¹ V/m² where it is small."]}, "run_times": {"this_property": ["r²SCAN single point with electric field gradients (14 atoms, 1,575 k-points): 6 s on 16 vCPUs (AMD EPYC).", "r²SCAN single point with electric field gradients (14 atoms, 720 k-points): 8 s on 4 vCPUs (AMD EPYC).", "Together these used 2.1 vCPU-minutes."]}}